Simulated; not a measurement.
{"formula": "SrLaCuSe3", "space_group": "P2_1/m", "property": "band gap", "method": {"name": "HSE06, without phonons or spin–orbit coupling, but for the values that name the coupling", "program": "dft", "known_error": "In our tests on 80 compounds of Cu or Ag, HSE06 missed the measured gap by 0.35 eV on average, and was usually too narrow."}, "notes": ["Coordinates of k are in the reciprocal axes of the conventional cell."], "caution": "The crystal's structure or ground state is in some doubt; see the notes after the results.", "structure": {"cell": {"a": 8.827, "b": 4.16, "c": 9.044, "beta": 101.01}, "sites": [["Sr", "2e", 0.1731, 0.25, 0.2295], ["La", "2e", 0.6681, 0.25, 0.1779], ["Cu", "2e", 0.0793, 0.25, 0.5815], ["Se", "2e", 0.0997, 0.25, 0.8594], ["Se", "2e", 0.5783, 0.25, 0.8336], ["Se", "2e", 0.7949, 0.25, 0.5013]], "relaxed_in": "r²SCAN+rVV10", "starting_structure": "a calculated one from the Alexandria database"}, "values": {"band_gap_eV": 1.46, "gap_type": "direct", "valence_top_at": "Γ", "conduction_bottom_at": "Γ", "least_direct_gap_eV": 1.46, "band_gap_with_spin_orbit_eV": 1.45}, "ground_state": {"method": "r²SCAN+rVV10", "program": "dft", "energy_above_hull_meV_per_atom": 47, "band_gap_eV": 0.85, "magnetic_order": "none"}, "notes_on_the_results": {"notes": ["The valence bands are as high at the zone-boundary point k = (0, 0, 0.5), to within 0.01 eV.", "The gap with spin–orbit coupling is HSE06's, less the 0.01 eV that the coupling takes from the gap in r²SCAN on this structure.", "The remaining notes are on the crystal's structure and ground state.", "The crystal lies 47 meV per atom above another structure of this formula, one built by analogy with a form of SrLaCuS₃, in space group Pnma."]}, "run_times": {"this_property": ["HSE06 single point with band energies (12 atoms, 48 k-points, bands at 3 k-points): 18 s on 16 vCPUs (AMD EPYC).", "r²SCAN single point, 2 runs (12 atoms): 9 s (36 k-points) and 23 s (120 k-points) on 4 vCPUs (AMD EPYC).", "r²SCAN single point with band energies, 2 runs (12 atoms, 72 k-points): 13 s (bands at 38 k-points) and 19 s (bands at 136 k-points) on 16 vCPUs (Intel Xeon).", "r²SCAN+SOC single point with band energies (12 atoms, 48 k-points, with a search for the band edges over many further k-points): 36 s on 16 vCPUs (Intel Xeon).", "Together these used 25 vCPU-minutes.", "Of these, the runs added for a study of the band edges with spin–orbit coupling (methods run: r²SCAN, r²SCAN+SOC) used 20 vCPU-minutes.", "A calculation may also rest on runs that weren't added for it."]}}